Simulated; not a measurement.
{"formula": "YAg(CO3)2", "space_group": "C2/c", "property": "electric field gradients and quadrupole couplings", "method": {"name": "r²SCAN", "program": "dft", "known_error": "In our tests on 74 crystals, 83 quadrupole couplings of various elements lay typically 10% from the measured ones, and within 25% four times in five, though small ones can be far off."}, "notes": ["The gradients are for atoms at rest. Vzz is the tensor's principal value of largest size. A coupling is the size of eQVzz/h, for the isotope's tabulated quadrupole moment Q (Stone, IAEA, INDC(NDS)-0833, 2021). A site's number counts its element's sites in the structure's order.", "The remaining notes are on the crystal's structure and ground state.", "r²SCAN puts Cu's and Ag's filled d levels too high, so such a compound's gap is typically 0.8 to 1.5 eV too narrow, and can close."], "caution": "Some of these results are doubtful; see the notes after them.", "values": {"sites": {"Ag": {"Vzz_1e21_V_per_m2": -15.0, "asymmetry": 0.47}, "Y": {"Vzz_1e21_V_per_m2": 3.84, "asymmetry": 0.32}, "C": {"Vzz_1e21_V_per_m2": 2.87, "asymmetry": 0.15}, "O1": {"Vzz_1e21_V_per_m2": 11.9, "asymmetry": 0.65, "Vzz_axis": "towards a neighbouring C", "isotope": "17O", "quadrupole_coupling_size_MHz": 7.36, "highest_NQR_line_MHz": 2.06}, "O2": {"Vzz_1e21_V_per_m2": -12.8, "asymmetry": 0.89, "Vzz_axis": "at 89° to its shortest bond (to C)", "isotope": "17O", "quadrupole_coupling_size_MHz": 7.94, "highest_NQR_line_MHz": 2.14}, "O3": {"Vzz_1e21_V_per_m2": 11.1, "asymmetry": 0.46, "Vzz_axis": "towards a neighbouring C", "isotope": "17O", "quadrupole_coupling_size_MHz": 6.87, "highest_NQR_line_MHz": 1.99}}}, "structure": {"cell": {"a": 9.583, "b": 8.234, "c": 7.195, "beta": 119.97}, "sites": [["Ag", "4e", 0, 0.0704, 0.25], ["Y", "4e", 0, 0.5873, 0.25], ["C", "8f", 0.239, 0.3642, 0.2792], ["O", "8f", 0.0932, 0.3753, 0.1169], ["O", "8f", 0.1537, 0.2151, 0.7327], ["O", "8f", 0.2364, 0.0565, 0.5526]], "relaxed_in": "r²SCAN", "starting_structure": "a calculated one from the Alexandria database"}, "ground_state": {"method": "r²SCAN", "program": "dft", "energy_above_hull_meV_per_atom": 9, "magnetic_order": "none"}, "notes_on_the_results": {"notes": ["By Löwdin's projections, O1's p orbital along the axis of Vzz holds 1.43 electrons, and the two across it 1.73 each on average; O2's p orbital along the axis of Vzz holds 1.82 electrons, and the two across it 1.53 each on average; O3's p orbital along the axis of Vzz holds 1.45 electrons, and the two across it 1.72 each on average. These counts move charge from anions to cations, so they compare only between sites with like neighbours, and to about 0.03 electron. In our tests such counts followed large changes of a gradient, but not always those of about 10%.", "Where the asymmetry is near 1, Vzz's sign and axis say little."]}, "run_times": {"this_property": ["r²SCAN single point with electric field gradients (20 atoms, 175 k-points): 9 s on 16 vCPUs (AMD EPYC).", "r²SCAN single point (20 atoms, 175 k-points): 10 s on 16 vCPUs (AMD EPYC).", "Together these used 5.1 vCPU-minutes."]}}